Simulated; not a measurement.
{"formula": "Zr6NbZn5", "space_group": "Immm", "property": "electric field gradients and quadrupole couplings", "method": {"name": "r²SCAN", "program": "dft", "known_error": "In our tests on 74 crystals, 83 quadrupole couplings of various elements lay typically 10% from the measured ones, and within 25% four times in five, though small ones can be far off."}, "notes": ["The gradients are for atoms at rest. Vzz is the tensor's principal value of largest size. A coupling is the size of eQVzz/h, for the isotope's tabulated quadrupole moment Q (Stone, IAEA, INDC(NDS)-0833, 2021). A site's number counts its element's sites in the structure's order."], "caution": "Some of these results are doubtful; see the notes after them.", "values": {"sites": {"Zr1": {"Vzz_1e21_V_per_m2": -2.42, "asymmetry": 0.83, "isotope": "91Zr", "quadrupole_coupling_size_MHz": 10.3, "highest_NQR_line_MHz": 2.8}, "Zr2": {"Vzz_1e21_V_per_m2": -2.25, "asymmetry": 0.23, "isotope": "91Zr", "quadrupole_coupling_size_MHz": 9.56, "highest_NQR_line_MHz": 2.84}, "Nb": {"Vzz_1e21_V_per_m2": 0.86, "asymmetry": 0.31, "Vzz_axis": "along b", "isotope": "93Nb", "quadrupole_coupling_size_MHz": 6.66, "highest_NQR_line_MHz": 1.1}, "Zn1": {"Vzz_1e21_V_per_m2": -1.33, "asymmetry": 0.92, "isotope": "67Zn", "quadrupole_coupling_size_MHz": 3.92, "highest_NQR_line_MHz": 1.05}, "Zn2": {"Vzz_1e21_V_per_m2": 1.13, "asymmetry": 0.33, "isotope": "67Zn", "quadrupole_coupling_size_MHz": 3.33, "highest_NQR_line_MHz": 0.98}, "Zn3": {"Vzz_1e21_V_per_m2": 0.33, "asymmetry": 0.29, "isotope": "67Zn", "quadrupole_coupling_size_MHz": 0.962, "highest_NQR_line_MHz": 0.284}}}, "structure": {"cell": {"a": 4.749, "b": 6.659, "c": 14.24}, "sites": [["Zr", "4g", 0, 0.253, 0], ["Zr", "8l", 0, 0.2495, 0.333], ["Nb", "2b", 0, 0.5, 0.5], ["Zn", "2c", 0.5, 0.5, 0], ["Zn", "4i", 0, 0, 0.1624], ["Zn", "4j", 0.5, 0, 0.3321]], "relaxed_in": "r²SCAN", "starting_structure": "a calculated one from the Alexandria database"}, "ground_state": {"method": "r²SCAN", "program": "dft", "energy_above_hull_meV_per_atom": 24, "magnetic_order": "none"}, "notes_on_the_results": {"notes": ["By Löwdin's projections, Nb's d orbitals hold 4.73 electrons, and dxy + dx²−y² − (dxz + dyz)/2 − dz² is −0.01, with z along the axis of Vzz. These counts move charge from anions to cations, so they compare only between sites with like neighbours, and to about 0.03 electron. A positive imbalance makes Vzz more positive, but uneven p orbitals, which aren't counted, often outweigh it.", "At Zr1, Zr2, Zn1, Zn2 and Zn3, a coarser mesh of k-points may change the gradient by up to a quarter, or by 0.04 × 10²¹ V/m² where it is small.", "Where the asymmetry is near 1, Vzz's sign and axis say little."]}, "run_times": {"this_property": ["r²SCAN single point with electric field gradients, 2 runs (12 atoms): 10 s (432 k-points) and 21 s (960 k-points) on 16 vCPUs (AMD EPYC).", "r²SCAN single point (12 atoms, 432 k-points): 14 s on 16 vCPUs (AMD EPYC).", "Together these used 12 vCPU-minutes."]}}